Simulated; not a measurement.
{"formula": "MnNi6Al5", "space_group": "Cmmm", "property": "magnetic moments under pressure", "method": {"name": "r²SCAN, from cells of slightly less and more volume with the shape and atoms relaxed, at 0 K", "program": "dft", "known_error": "In our tests of r²SCAN on three strongly magnetic metals, the net moment's fall with pressure was within 12% of the measured one in two of them, but three times too small in YFe₂, and in 29 crystals whose d ln m/d ln V was 1 or more, another meta-GGA found no magnetic order in half, and typically differed by a factor of two in the rest."}, "notes": ["The remaining notes are on the crystal's structure and ground state.", "r²SCAN can give a metal moments that are too large, or that the real one lacks, and can choose the wrong order."], "structure": {"cell": {"a": 4.05, "b": 12.159, "c": 5.764}, "sites": [["Mn", "2a", 0, 0, 0], ["Ni", "4l", 0, 0.5, 0.2556], ["Ni", "8n", 0, 0.1687, 0.2514], ["Al", "2d", 0, 0, 0.5], ["Al", "4i", 0, 0.3353, 0], ["Al", "4j", 0, 0.3331, 0.5]], "relaxed_in": "r²SCAN", "starting_structure": "a calculated one from the Alexandria database"}, "values": {"log_moment_slope_with_log_volume": 0.48, "hydrostatic_bulk_modulus_GPa": 172}, "ground_state": {"method": "r²SCAN", "program": "dft", "energy_above_hull_meV_per_atom": 10, "magnetic_order": "antiferromagnetic"}, "notes_on_the_results": {"notes": ["With 2% less and more volume (steps of 0.02 in ln V), and the shape and atoms relaxed, in the same magnetic order, the pressure changes by +3.59 and −3.29 GPa, which is a bulk modulus of 172 GPa. Each 1% of volume changes a by 0.33%, b by 0.34% and c by 0.33%.", "The integral of the spin density's size, which is 0.49 μB per atom, changes by −0.96% when squeezed and by +0.95% when stretched, so d ln m/d ln V is 0.48."]}, "run_times": {"this_property": ["r²SCAN relaxation in a fixed cell, 8 runs (24 atoms, 288 k-points, spin-polarised): from 28 s (2 steps) to 2.0 min (3 steps) on 16 vCPUs, summing to 9.3 min."]}}